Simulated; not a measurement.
{"material": "Na2CdPb", "space_group": "F-43m (216)", "method": "Plane-wave PAW DFT in our DFT code, on a perfect, fully ordered crystal, which may really be disordered, or stable only at another pressure or temperature. The main method, r²SCAN, relaxed it at 0 K within its space group, and searched its primitive cell for a lower electronic or magnetic state. Its Fermi surface is in r²SCAN, PBEsol, LAK (the meta-GGA of Lebeda, Aschebrock and Kümmel), HSE06 and r²SCAN with spin–orbit coupling, all from that structure and any moments, with no further search. Spin–orbit coupling is left out unless it's named. The interpolated bands were cut into sheets at a row of energies, for a thermal mean at 295 K, and Chambers's formula was summed over the electrons' semiclassical orbits on them, without magnetic breakdown. Except in any section on phonons, the scattering isn't calculated. Every state is assumed to have either the same mean free path λ or the same relaxation time, whose size then cancels from the weak-field Hall coefficient.", "definitions": "The Hall tensor R is that of E = (R B) × J, and is negative for electrons. Its mean is a third of its trace. The Hall density is 1/|eR|, from that mean, and counts the carriers only for a single round pocket. ρλ is the resistivity times an equal path, and its mean is that of the mean conductivity. The Hall mobility is the size of the mean R over the mean resistivity, so in an anisotropic metal it mixes directions. It's left out where the anisotropy is extreme, or puts it above the mobility for every choice of axes. The ballistic conductance is per area of the named plane. x lies along a, y in the plane of a and b, and z at right angles to both.", "tests": "Our tests, as shares of a Hall tensor's largest component (or of 0.5e-10 m³/C, if that is more), for assumed scattering: in the main method, finer meshes and sheets moved about 4,000 metals' tensors at 0 K by a median 0.3%, about one in 100 by over 10%, and the worst by 56%. Our own sum over the triangles stands in for the orbits where the usual sheets failed, where ρλ differs over tenfold between directions, or where the tensors at 0 and 295 K lie very far apart. In PBEsol, VASP with BoltzTraP2 repeated 131 cells of up to 8 atoms within a median 2.5% for equal paths and 5% for equal times, though a tenth were over about 20% off, and the worst 73%. The finer settings moved the mean transverse magnetoresistance at 100 T nm by a median 0.3% of itself and up to 20%, where it's over 0.001%. HSE06's k-mesh is twice as coarse as the others', and neither it nor the phonons' meshes were tested.", "lab_check": "Our Hall coefficients missed their lab check, which was fixed beforehand for equal paths. In 15 nonmagnetic compounds at room temperature, two of them silicides and none an aluminide, the main method's differed from the measured ones by a median 59%, with one sign wrong, and 5 of 14 elements' signs were wrong too. For equal times the compounds' differed by 57%, with no sign wrong. With the phonons' own scattering they differed by 39%, with no sign wrong, in the 14 that gave a value. Most of the measurements are of films or were read off figures, and three doubtful ones were left out. Other studies of three of our worst misses, which we looked for only afterwards, differ from those used by up to tenfold and lie nearer to ours, so these figures may overstate our errors up to twofold.", "doubts": ["Some of these results are doubtful; see the notes after them."], "with_the_phonons'_scattering": {"method": "The linearised Boltzmann equation was solved at 295 K, at each functional's own 0 K lattice and without spin–orbit coupling, with harmonic phonons and their couplings from density-functional perturbation theory. It leaves out thermal expansion, anharmonicity, defects and all other scattering. The mean free path is ρλ over the resistivity, averaged over three axes.", "by_method": {"r²SCAN": {"Hall_coefficient_1e-10_m3_C": -50.4, "resistivity_uohm_cm": 22.0, "mean_free_path_nm": 29.5, "Hall_mobility_cm2_V_s": 230.0, "cell_lengths_A": [7.371, 7.371, 7.371]}, "PBEsol": {"Hall_coefficient_1e-10_m3_C": -24.1, "resistivity_uohm_cm": 26.2, "mean_free_path_nm": 15.0, "Hall_mobility_cm2_V_s": 92.0, "cell_lengths_A": [7.349, 7.349, 7.349]}, "RPBE": {"Hall_coefficient_1e-10_m3_C": -16.5, "resistivity_uohm_cm": 40.4, "mean_free_path_nm": 9.39, "Hall_mobility_cm2_V_s": 41.0, "cell_lengths_A": [7.659, 7.659, 7.659]}}, "the_resistivity's_lab_check": "This method missed its lab check. At room temperature the main method differed from the measured phonon-limited resistivities of 10 compounds by a factor of 1.6 on average (7 too low). Studies of one compound can differ by 70%. It differed from 16 less certain values, most of which include defects' resistance, by a factor of 1.9 on average (15 too low)."}, "Hall_coefficient_at_295_K_for_assumed_scattering_1e-10_m3_C": {"r²SCAN": {"equal_mean_free_paths": -18.7, "equal_relaxation_times": -54.0}, "PBEsol": {"equal_mean_free_paths": -12.9, "equal_relaxation_times": -22.4}, "LAK": {"equal_mean_free_paths": -26.5, "equal_relaxation_times": -60.3}, "HSE06": {"equal_mean_free_paths": -23.4, "equal_relaxation_times": -52.9}, "r²SCAN with spin–orbit coupling": {"equal_mean_free_paths": -49.9, "equal_relaxation_times": -65.2}}, "its_mean_for_equal_paths": {"sign": "All 5 methods with a value have it negative, though they share that assumption.", "range_across_methods_1e-10_m3_C": 37.0, "as_percent_of_their_mean_size": 140.0}, "from_that_mean": {"r²SCAN": {"sign": "as of electrons", "Hall_density_1e22_per_cm3": 0.334, "Hall_density_per_atom": 0.0836, "Hall_mobility_for_each_nm_of_path_cm2_V_s": 2.88}, "PBEsol": {"sign": "as of electrons", "Hall_density_1e22_per_cm3": 0.483, "Hall_density_per_atom": 0.121, "Hall_mobility_for_each_nm_of_path_cm2_V_s": 3.3}, "LAK": {"sign": "as of electrons", "Hall_density_1e22_per_cm3": 0.236, "Hall_density_per_atom": 0.059, "Hall_mobility_for_each_nm_of_path_cm2_V_s": 4.03}, "HSE06": {"sign": "as of electrons", "Hall_density_1e22_per_cm3": 0.266, "Hall_density_per_atom": 0.0667, "Hall_mobility_for_each_nm_of_path_cm2_V_s": 3.88}, "r²SCAN with spin–orbit coupling": {"sign": "as of electrons", "Hall_density_1e22_per_cm3": 0.125, "Hall_density_per_atom": 0.0313, "Hall_mobility_for_each_nm_of_path_cm2_V_s": 7.03}}, "by_band_in_r²SCAN_for_equal_paths": {"about": "The bands near the Fermi level, upwards in energy, but for those with next to no part. Two that a screw axis sticks together on a face of the zone count as one.", "bands": [{"percent_of_the_conductivity": 9.8, "part_of_the_mean_Hall_coefficient_1e-10_m3_C": 9.08}, {"percent_of_the_conductivity": 37.3, "part_of_the_mean_Hall_coefficient_1e-10_m3_C": 22.0}, {"percent_of_the_conductivity": 52.9, "part_of_the_mean_Hall_coefficient_1e-10_m3_C": -49.8}]}, "magnetoresistance": {"about": "The rise of the resistivity in a field, in % and to no finer than 0.001, for equal paths. It depends only on the field times the path. A mean is over fields and currents along x, y and z. These values have no lab check.", "transverse_mean": {"r²SCAN": {"100 T nm": 4.3, "1000 T nm": 160.0}, "PBEsol": {"100 T nm": 3.8, "1000 T nm": 120.0}, "LAK": {"100 T nm": 4.5, "1000 T nm": 180.0}, "HSE06": {"100 T nm": 4.4, "1000 T nm": 170.0}, "r²SCAN with spin–orbit coupling": {"100 T nm": 2.7, "1000 T nm": 110.0}}, "longitudinal_mean": {"r²SCAN": {"100 T nm": 4.2, "1000 T nm": 99.0}, "PBEsol": {"100 T nm": 3.9, "1000 T nm": 70.0}, "LAK": {"100 T nm": 4.0, "1000 T nm": 87.0}, "HSE06": {"100 T nm": 3.9, "1000 T nm": 86.0}, "r²SCAN with spin–orbit coupling": {"100 T nm": 1.8, "1000 T nm": 46.0}}}, "Fermi_surface": {"r²SCAN": {"rho_lambda_1e-16_ohm_m2": 64.9, "mean_speed_1e5_m_s": 8.32, "ballistic_conductance_1e15_S_m2": {"(001)": 0.121, "(110)": 0.114, "(111)": 0.112}}, "PBEsol": {"rho_lambda_1e-16_ohm_m2": 39.1, "mean_speed_1e5_m_s": 7.9, "ballistic_conductance_1e15_S_m2": {"(001)": 0.198, "(110)": 0.188, "(111)": 0.189}}, "LAK": {"rho_lambda_1e-16_ohm_m2": 65.7, "mean_speed_1e5_m_s": 7.74, "ballistic_conductance_1e15_S_m2": {"(001)": 0.118, "(110)": 0.113, "(111)": 0.111}}, "HSE06": {"rho_lambda_1e-16_ohm_m2": 60.5, "mean_speed_1e5_m_s": 8.43, "ballistic_conductance_1e15_S_m2": {"(001)": 0.129, "(110)": 0.123, "(111)": 0.121}}, "r²SCAN with spin–orbit coupling": {"rho_lambda_1e-16_ohm_m2": 71.0, "mean_speed_1e5_m_s": 7.7, "ballistic_conductance_1e15_S_m2": {"(001)": 0.104, "(110)": 0.105, "(111)": 0.107}}}, "at_0_K": {"Hall_coefficient_1e-10_m3_C": {"r²SCAN": {"equal_mean_free_paths": -17.1, "equal_relaxation_times": -55.0}, "LAK": {"equal_mean_free_paths": -27.8, "equal_relaxation_times": -62.2}, "HSE06": {"equal_mean_free_paths": -24.5, "equal_relaxation_times": -54.2}, "r²SCAN with spin–orbit coupling": {"equal_mean_free_paths": -52.4, "equal_relaxation_times": -66.4}}, "largest_change_of_a_component_with_finer_meshes_and_sheets_in_r²SCAN": {"equal_mean_free_paths": {"1e-10_m3_C": 0.013, "percent_of_the_largest_component": 0.1}, "equal_relaxation_times": {"1e-10_m3_C": 0.1, "percent_of_the_largest_component": 0.2}}}, "copper_calculated_likewise": {"Hall_coefficient_at_295_K_1e-10_m3_C": {"with_the_phonons'_scattering": {"r²SCAN": -0.399, "PBEsol": -0.389, "RPBE": -0.477}, "equal_mean_free_paths": {"r²SCAN": -0.357, "PBEsol": -0.358, "LAK": -0.35, "HSE06": -0.375}, "equal_relaxation_times": {"r²SCAN": -0.452, "PBEsol": -0.453, "LAK": -0.444, "HSE06": -0.472}}, "transverse_magnetoresistance_at_100_T_nm_percent": {"r²SCAN": 0.027, "PBEsol": 0.027, "LAK": 0.027, "HSE06": 0.028}}, "structure_in_r²SCAN": {"conventional_cell": {"lengths_A": [7.3715, 7.3715, 7.3715], "angles_deg": [90.0, 90.0, 90.0]}, "primitive_vectors_A": [[0.0, 3.6857, 3.6857], [3.6857, 0.0, 3.6857], [3.6857, 3.6857, 0.0]], "fractional_sites": [["Na", 0.0, 0.0, 0.0], ["Na", 0.25, 0.25, 0.25], ["Cd", 0.5, 0.5, 0.5], ["Pb", 0.75, 0.75, 0.75]]}, "notes_on_the_results": {"doubts": ["In r²SCAN its bands' parts of the mean Hall coefficient for equal paths nearly cancel, so unequal scattering could change even its sign."]}, "run_times": ["r²SCAN relaxation of the crystal, with a search for lower electronic states, in our DFT code (4 atoms): 24 s on 32 vCPUs (AMD EPYC).", "r²SCAN Fermi sheets at 295 K, with their orbits in a magnetic field, in our DFT code (4 atoms): 71 s on 16 vCPUs (AMD EPYC).", "r²SCAN Fermi sheets at 0 K, with their orbits in a magnetic field, in our DFT code, 2 runs (4 atoms): 7 to 33 s each on 16 vCPUs (AMD EPYC, Intel Xeon).", "PBEsol Fermi sheets at 295 K, with their orbits in a magnetic field, in our DFT code (4 atoms): 199 s on 16 vCPUs (Intel Xeon).", "LAK Fermi sheets at 295 K, with their orbits in a magnetic field, in our DFT code (4 atoms): 63 s on 16 vCPUs (Intel Xeon).", "LAK Fermi sheets at 0 K, with their orbits in a magnetic field, in our DFT code (4 atoms): 11 s on 16 vCPUs (AMD EPYC).", "HSE06 Fermi sheets at 295 K, with their orbits in a magnetic field, in our DFT code (4 atoms): 105 s on 16 vCPUs (Intel Xeon).", "HSE06 Fermi sheets at 0 K, with their orbits in a magnetic field, in our DFT code (4 atoms): 20 s on 16 vCPUs (Intel Xeon).", "r²SCAN with spin–orbit coupling Fermi sheets at 295 K, with their orbits in a magnetic field, in our DFT code (4 atoms): 123 s on 16 vCPUs (Intel Xeon).", "r²SCAN with spin–orbit coupling Fermi sheets at 0 K, with their orbits in a magnetic field, in our DFT code (4 atoms): 15 s on 16 vCPUs (AMD EPYC).", "r²SCAN phonons and their Hall coefficient, in our DFT code (4 atoms): 815 s on 32 vCPUs (AMD EPYC).", "PBEsol relaxation of the crystal, with a search for lower electronic states, in our DFT code (4 atoms): 16 s on 32 vCPUs (AMD EPYC).", "PBEsol phonons and their Hall coefficient, in our DFT code (4 atoms): 819 s on 32 vCPUs (Intel Xeon).", "RPBE relaxation of the crystal, with a search for lower electronic states, in our DFT code (4 atoms): 58 s on 32 vCPUs (Intel Xeon).", "RPBE phonons and their Hall coefficient, in our DFT code (4 atoms): 540 s on 32 vCPUs (AMD EPYC 9755)."]}